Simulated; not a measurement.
{"property": "adsorption energy", "adsorbate": "benzotriazole", "adsorbate_name": "benzotriazole", "adsorbate_formula": "C6H5N3", "surface": "TiN(111), with a full layer of O in the places of the next N", "series": ["Adsorption of aromatic rings on TiN(111), with a full layer of O in the places of the next N, changing the ring", "Adsorption of benzotriazole on TiN(111), changing how the surface is ended"], "definition": "The energy of the slab with one adsorbate, less those of the relaxed clean slab and the free adsorbate, so that a negative one means binding. It has no zero-point, thermal or spin–orbit term.", "method": "Plane-wave PAW DFT, with a dipole correction and Gaussian smearing of 0.2 eV, extrapolated to none. r²SCAN+rVV10 relaxed the slabs at a cutoff of 570 eV with a shifted 2×2 mesh, and their energies are single points with a shifted 3×3 mesh. rev-vdW-DF2 and vdW-DF2 each relaxed the lowest structure and its references again, with no search of its own (so a looser form may be lower in it) and with the slab scaled to its own lattice, at 510 eV (570 for vdW-DF2). The free adsorbate is in a box, at Γ with 0.01 eV of smearing, relaxed from a conformer that the learned potential OrbMol chose. The DFT code's cutoffs are the middle of a smooth edge, and its single points have its search for lower electronic states. The slab's runs have no spin.", "slab": "The slab was cut from the bulk crystal, with 7 atomic layers, of which 4 are Ti. The lowest 3 are held at the bulk's places. A held layer of O covers its back. Its cell has 48 Ti, 36 N and 24 O, and one adsorbate on one side, which is 1.08 per nm².", "search": "The learned potential PET-MAD with D3 and another learned potential proposed poses from 240 starts and 64 further moves. DFT took a few steps in 10 trials, and went on to relax 4. The search was for the whole molecule, and didn't look for its reactions, whose products may lie much lower. Starts were put in contact, so a barrier may lie between the gas and a structure here.", "known_errors": "This sort of face wasn't checked against measurements. On others r²SCAN+rVV10 mostly bound small adsorbates too strongly, with mean errors of 23% for atoms, radicals and CO on bare metals, 31% for other molecules there and 41% on bare conducting compounds. Against the RPA on its own structures, on Cu, Ru, Mo and TiN, r²SCAN+rVV10 bound molecules more strongly by 0.42 eV on average (44%, in 38 cases), and atoms and radicals by 0.45 eV (12%, in 17). rev-vdW-DF2 did so by 21% and 13%. In 70 random cases, two searches that were at least as thorough as this one differed by over 0.05 eV in five (by up to 1.2 eV, or about 50%), and in a sixth only one of them found a minimum with the molecule whole. So a lower structure is missed in a few per cent or more. In 25 cases, 1.3 to 2 times the area moved the energy by 0.02 eV on average (1%), and 0.19 at most. On ten metallic faces two more held layers moved CO's and O's energies by 0.06 eV on average (2%), and by 0.13 at most.", "notes": ["The full, ordered layer is an idealised ending."], "adsorption_energy_eV": {"r²SCAN+rVV10": -0.89, "rev-vdW-DF2": -0.75, "vdW-DF2": -1.32}, "agreement": "The 3 functionals agree on the sign. They span 0.57 eV, or 64% of r²SCAN+rVV10's value.", "in_r²SCAN+rVV10": {"geometry": {"about": "A bond here is a distance within 0.4 Å of the sum of two covalent radii, or 0.3 Å with H.", "binding": "2 of its N are each bonded to 1 Ti of the surface. Within the slab 3 Ti–N bonds opened.", "bonds_to_the_surface": {"adsorbate N (which had bonds to 1 C and 1 N) to surface Ti (which had 3 N and 3 O among its neighbours)": {"ang": [2.15], "bond_index_ICOBI": [0.39]}, "adsorbate N (which had bonds to 2 N) to surface Ti (which had 3 N and 3 O among its neighbours)": {"ang": [2.33], "bond_index_ICOBI": [0.19]}}, "height_of_its_lowest_N_over_the_outermost_O_ang": 2.47, "its_most_changed_bonds_free_and_adsorbed_ang": {"N–N": [[1.288, 1.332], [1.359, 1.332]]}, "largest_move_in_the_slab_but_for_H_ang": {"Ti": 1.61}, "shortest_distance_to_its_periodic_images_ang": 4.91}, "parts_of_the_energy_eV": {"straining_the_slab": 1.59, "straining_the_adsorbate": 0.1, "between_its_periodic_images_without_the_slab": -0.03, "joining_the_two_in_those_shapes": -2.55}, "rVV10's_term_within_the_whole_eV": -0.44, "bader_charges_e": {"net_on_the_adsorbate's_atoms": 0.05, "at_its_closest_bonds_before_and_after": {"adsorbate N (which had bonds to 1 C and 1 N)": [-0.53, -0.74], "adsorbate N (which had bonds to 2 N)": [-0.05, -0.14], "surface Ti (which had 3 N and 3 O among its neighbours)": [2.09, 2.19]}}, "dipole_of_the_free_adsorbate_debye": 4.06, "work_function_clean_and_covered_eV": [5.64, 3.73], "d_band_centre_of_the_clean_site_from_the_fermi_level_eV": {"Ti": 0.69}, "other_relaxed_structures": [{"binding": "2 of its N are each bonded to 1 Ti of the surface. Within the slab 3 Ti–N bonds opened.", "closest_bonds": ["adsorbate N (which had bonds to 1 C and 1 N) to surface Ti (which had 3 N and 3 O among its neighbours), 2.12 Å", "adsorbate N (which had bonds to 2 N) to surface Ti (which had 3 N and 3 O among its neighbours), 2.46 Å"], "energy_from_the_same_zero_eV": -0.86}, {"binding": "No atom of it is within bonding distance of the surface, and it has no ordinary hydrogen bond.", "energy_from_the_same_zero_eV": -0.72}], "structure": {"about": "In Å, from the slab's nearest atom, with z along the outward normal.", "cell_ang": [[10.347, 0.0, 0.0], [-5.174, 8.961, 0.0], [0.0, 0.0, 30.0]], "adsorbate": ["C -4.04 1.81 2.42", "C -3.69 3.18 2.39", "C -2.39 3.61 2.27", "C -1.43 2.61 2.16", "N -0.09 2.62 1.94", "N 0.40 1.38 1.83", "N -0.60 0.52 2.00", "C -1.76 1.24 2.20", "C -3.09 0.82 2.33", "H -5.08 1.54 2.48", "H -4.49 3.92 2.43", "H -2.13 4.66 2.19", "H 0.50 3.39 1.64", "H -3.35 -0.23 2.31"], "nearest_atoms_of_the_slab": ["Ti 0.00 0.00 0.00", "O 1.71 2.97 -0.66", "O -0.86 1.46 -0.63", "O -0.86 4.45 -0.67", "O -3.45 -0.03 -0.67", "O 1.74 -0.04 -0.53", "O -3.44 2.96 -0.70", "O -0.86 -1.52 -0.52", "O -6.02 1.47 -0.68", "O -3.44 5.94 -0.66", "Ti 0.03 2.93 -1.74", "O -6.04 4.43 -0.67", "O 1.72 5.93 -0.67", "Ti -2.58 4.47 -1.55", "N 0.89 1.51 -2.90", "N -1.78 -0.03 -2.91", "N 0.89 -1.57 -2.89"]}}, "as_the_other_functionals_relaxed_it": {"rev-vdW-DF2": {"lattice_longer_by_percent": 0.1, "bond_from_its_N_to_Ti_ang": 2.17}, "vdW-DF2": {"lattice_longer_by_percent": 2.5, "binding": "1 of its N is bonded to 1 Ti of the surface. Within the slab 3 Ti–N bonds opened.", "bond_from_its_N_to_Ti_ang": 2.18}}, "orbital_levels_from_the_vacuum_eV": {"about": "An empty level within 1.2 eV of the vacuum is left out.", "r²SCAN+rVV10": {"free_adsorbate": {"highest_filled": -6.32, "lowest_empty": -2.14}}}, "runs_below": "They are those on the slab with its adsorbate, and any that ran out of memory. The references' had like inputs, and are left out with their warnings. The first steps were stopped after six on purpose, which the DFT code can call a failure.", "run_times": ["relaxations with a learned potential, and not DFT (122 atoms): 46 s on one shared H100.", "search for poses with the learned potential PET-MAD-S 1.6.0 and D3 (122 atoms): 1,409 s on 16 vCPUs (AMD EPYC).", "r²SCAN+rVV10 first steps from several poses in the DFT code, 3 runs (122 atoms): 402 to 2,374 s each on 8 vCPUs (AMD EPYC, Intel Xeon).", "r²SCAN+rVV10 relaxation, 4 runs (122 atoms): 80 to 1,430 s each on 8 vCPUs (AMD EPYC, Intel Xeon).", "run in the DFT code that needed more memory, 2 runs: 558 to 611 s each on 8 vCPUs (AMD EPYC).", "r²SCAN+rVV10 single point (122 atoms): 629 s on 16 vCPUs (Intel Xeon).", "r²SCAN+rVV10 single point, 3 runs (122 atoms): 486 to 522 s each on 8 vCPUs (AMD EPYC).", "rev-vdW-DF2 relaxation (122 atoms): 648 s on 8 vCPUs (AMD EPYC).", "rev-vdW-DF2 single point (122 atoms): 110 s on 8 vCPUs (AMD EPYC).", "vdW-DF2 relaxation (122 atoms): 741 s on 8 vCPUs (AMD EPYC).", "vdW-DF2 single point (122 atoms): 138 s on 8 vCPUs (AMD EPYC)."]}